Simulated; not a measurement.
{"formula": "BaCr2(P2O7)2", "space_group": "P-1", "property": "altermagnetism and spin splitting", "method": {"name": "r²SCAN+U (U = 1 eV on Cr)", "program": "dft", "known_error": "Its classing of a given order agreed with a second analysis for all 137 antiferromagnets in our tests, so it is as sure as the calculated order and structure."}, "notes": ["The remaining notes are on the crystal's structure and ground state.", "In our tests on oxides, the gap in r²SCAN with a U missed measured ones by 0.5 eV on average, and was about as often too wide as too narrow.", "r²SCAN+U can choose the wrong magnetic order, or give one to a crystal that really has none."], "values": {"is_altermagnet": false, "largest_spin_moment_within_a_sphere_μB": 2.42}, "structure": {"cell": {"a": 6.152, "b": 6.2, "c": 7.812, "alpha": 96.53, "beta": 101.63, "gamma": 105.54}, "sites": [["Ba", "1a", 0, 0, 0], ["Cr", "2i", 0.3747, 0.6916, 0.2264], ["P", "2i", 0.181, 0.4618, 0.805], ["P", "2i", 0.4823, 0.2472, 0.3355], ["O", "2i", 0.0686, 0.6842, 0.2702], ["O", "2i", 0.2138, 0.6395, 0.9675], ["O", "2i", 0.2573, 0.6017, 0.6557], ["O", "2i", 0.3156, 0.3649, 0.2386], ["O", "2i", 0.3296, 0.3026, 0.8397], ["O", "2i", 0.4315, 0.0194, 0.2155], ["O", "2i", 0.4664, 0.2327, 0.5226]], "relaxed_in": "r²SCAN+U (U = 1 eV on Cr)", "starting_structure": "a calculated one from the Materials Project"}, "ground_state": {"method": "r²SCAN+U", "program": "dft", "energy_above_hull_meV_per_atom": 0, "magnetic_order": "antiferromagnetic"}, "notes_on_the_results": {"notes": ["In the calculated order, spins are parallel out to 5.01 Å, and opposed in all of the Cr–Cr pairs at 5.07 Å and in all at 5.28 Å. The real crystal's pattern can be another.", "It isn't an altermagnet, since a translation takes one spin's atoms to the other's, which makes the two spins' bands the same at every k-point. None of the orders that were searched is one."]}}